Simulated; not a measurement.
{"formula": "Ni3ZnSi2", "space_group": "P1", "property": "Bader charges", "method": {"name": "r²SCAN, with Bader's analysis of the density", "program": "our DFT code", "known_error": "In our tests on over 100 crystals, our DFT code's and VASP's mean charges of an element differed by 0.01 e in the median, and by about 0.3 e at most, in perchlorates, where our DFT code's match a calculation with all the electrons."}, "notes": ["Sites are numbered by element in the order of the structure's list, and are given only where an element's atoms differ by 0.05 e or more.", "A Bader charge is not an oxidation state: in a salt it's usually smaller, and in an alloy it also counts how the atoms share the space.", "Our own script averages the atoms' charges, and gives any maximum of the density on a bond between two like atoms of a non-metal or metalloid to those atoms.", "Electrons between the atoms, as in an electride, count as an atom's unless the density has a maximum there."], "structure": {"cell": {"a": 4.479, "b": 4.488, "c": 13.474, "alpha": 88.58, "beta": 89.46, "gamma": 89.33}, "sites": [["Ni", "1a", 0, 0, 0], ["Ni", "1a", 0.005, 0.9863, 0.3258], ["Ni", "1a", 0.0072, 0.981, 0.6524], ["Ni", "1a", 0.2763, 0.4932, 0.0709], ["Ni", "1a", 0.2845, 0.4828, 0.4012], ["Ni", "1a", 0.2888, 0.4594, 0.7303], ["Ni", "1a", 0.4933, 0.7594, 0.9078], ["Ni", "1a", 0.5061, 0.7643, 0.2348], ["Ni", "1a", 0.5125, 0.7542, 0.5673], ["Ni", "1a", 0.7847, 0.2895, 0.8363], ["Ni", "1a", 0.8044, 0.295, 0.1687], ["Ni", "1a", 0.8096, 0.2862, 0.4993], ["Zn", "1a", 0.5, 0.9771, 0.3987], ["Zn", "1a", 0.4959, 0.9883, 0.0659], ["Zn", "1a", 0.5009, 0.9537, 0.7351], ["Zn", "1a", 0.9945, 0.7954, 0.8317], ["Si", "1a", 0.2999, 0.2782, 0.8964], ["Si", "1a", 0.3127, 0.2829, 0.2317], ["Si", "1a", 0.3213, 0.2741, 0.5646], ["Si", "1a", 0.801, 0.4777, 0.3366], ["Si", "1a", 0.8028, 0.4853, 0.0016], ["Si", "1a", 0.806, 0.4693, 0.6728], ["Si", "1a", 0.9952, 0.801, 0.1661], ["Si", "1a", 1.0003, 0.7888, 0.4977]], "relaxed_in": "r²SCAN", "starting_structure": "a calculated one from the Materials Project"}, "values": {"mean_charges_e": {"Ni": -0.36, "Zn": 0.33, "Si": 0.37}, "charges_of_unlike_sites_e": {"Ni1": -0.35, "Ni2": -0.37, "Ni3": -0.4, "Ni4": -0.35, "Ni5": -0.35, "Ni6": -0.34, "Ni7": -0.37, "Ni8": -0.36, "Ni9": -0.35, "Ni10": -0.35, "Ni11": -0.35, "Ni12": -0.35, "Si1": 0.31, "Si2": 0.36, "Si3": 0.41, "Si4": 0.37, "Si5": 0.39, "Si6": 0.34, "Si7": 0.39, "Si8": 0.38}, "mean_basin_volumes_Å3": {"Ni": 11.4, "Zn": 10.5, "Si": 11.5}}, "ground_state": {"method": "r²SCAN", "program": "our DFT code", "energy_above_hull_meV_per_atom": 16, "magnetic_order": "none"}, "run_times": {"this_property": ["Our DFT code, r²SCAN single point with Bader charges (24 atoms, 324 k-points): 3.5 min on 16 vCPUs (Intel Xeon)."]}}